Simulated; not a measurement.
{"material": "amorphous Ti₀.₇Hf₀.₃O₂ on InGaAs₂", "family": "amorphous insulators on silicon, germanium and other cubic channels", "design": {"channel": "InGaAs2", "host": "Ti", "guest": "Hf", "share": 0.3, "nitrogen": 0}, "what": "one periodic stack of amorphous Ti₀.₇Hf₀.₃O₂ and InGaAs₂(001), with two interfaces", "formula": "Ga24Hf14In24Ti33As40O106", "method": "A stack is periodic, with two abrupt interfaces on InGaAs₂(001), and has no native oxide, interlayer, hydrogen or fixed charge. Both of the channel's faces end in Ga and In. The insulator has just enough extra anions to take the electrons of the faces' cut bonds. The channel is an unstrained, ordered cell of eight atoms, and not a random alloy. The insulator was melted and quenched between the faces by the learned potential PET-MAD, with every mass set to 25 u, under restraints that keep the channel whole, its back bonds free of anions, the anions apart and the film unpolarised. Then r²SCAN relaxed it for up to about eight steps at one k-point, with the channel's inner planes held, and lined up the two sides by the potentials at their atoms. The insulator's edges are medians over 6 cells of the glass alone, which PET-MAD quenched and r²SCAN relaxed. They are from PBE0 with 1/ε∞ of exact exchange, in one snapshot of PET-MAD's zero-point and 300 K vibrations. The channel's edges are HSE06's at r²SCAN's lattice, with the valence edge raised as spin–orbit coupling raises r²SCAN's. The code is our DFT code, but for the channel's lattice and spin–orbit shift and the glass's ε∞, which are VASP's.", "check_against_measurements": {"summary": "This method failed its check, against internal photoemission from one group on 12 channels and photoemission from seven groups on silicon. Between channels, a change in the insulator's conduction edge over the channel's valence edge was 0.68 eV off (root mean square), where 0.5 was allowed and predicting no change gives 0.70. A change of insulator was 0.69 eV off for electrons, against 0.64, and 0.87 for holes, against 0.92. Without silica, both were about twice as far off as predicting no change. Against internal photoemission, the conduction edges of insulators other than silica lay 0.5 eV too low on silicon, on average, and 0.5 eV too high on germanium. Barriers for holes were 0.7 eV too high on average, and Al₂O₃'s and HfO₂'s on silicon 0.9 to 2.3 eV too high. Nine of the alloy channels weren't compared, SiGe among them. The channel's gap, which the barrier for electrons subtracts, is unchecked, as are the density, the permittivity and the bonds.", "properties": {}}, "caveats": ["The potential feels no long-range field, and it sets where the ions near the interface end up, and so the interface's dipole. Melting eight pairs again in r²SCAN moved their mean barriers by up to 0.7 eV, and the standard errors leave that out.", "A stack has a gap if r²SCAN gives it over 0.3 eV at its one k-point. The others are averaged in, and the mean is unsound if they are the majority.", "By our own rule, a cell is partly crystallised if its cations' strongest Bragg peak is over half a perfect crystal's. Glassy ones have 0.15 to 0.4 of it, and some lie between.", "The hybrid's gaps of these glasses can miss those of real films by about 2 eV either way. Silica's is 9.9 eV against a measured 8.9 (Afanas'ev and Stesmans, 2000)."], "this_stack": {"electron_barrier_ev": 1.686, "hole_barrier_ev": 2.71, "r2scan_gap_at_one_k_point_ev": 1.409}, "mean_of_all_stacks": {"electron_barrier_ev": 1.657, "hole_barrier_ev": 2.739, "percent_with_a_gap": 100.0}, "partly_crystallised": false, "strongest_bragg_peak_of_the_cations": 0.196, "mean_atom_of_the_channel_faces": {"bonds_to_insulator_anions": 2.125, "bonds_to_insulator_cations": 0.125, "bonds_along_the_face": 0.0, "share_with_under_four_bonds": 0.062}, "largest_force_left_ev_angstrom": 0.045, "quench_ps": 13.8, "structure_from_learned_potential": {"lattice_angstrom": [[11.782, 0.0, 0.0], [0.0, 11.782, 0.0], [0.0, 0.0, 31.446]], "sites_fractional": [["Ga", 0.0269, 0.0075, 0.4654], ["In", 0.2447, 0.256, 0.4695], ["Ga", 0.9792, 0.5225, 0.4904], ["In", 0.2093, 0.6938, 0.4678], ["Ga", 0.5132, 0.0265, 0.4596], ["In", 0.7936, 0.2721, 0.4715], ["Ga", 0.4772, 0.4882, 0.4637], ["In", 0.7905, 0.8083, 0.4788], ["As", 0.1036, 0.3821, 0.4255], ["As", 0.3821, 0.1391, 0.419], ["As", 0.1288, 0.8679, 0.4222], ["As", 0.3752, 0.6214, 0.4183], ["As", 0.6265, 0.3766, 0.426], ["As", 0.8957, 0.1256, 0.4224], ["As", 0.6246, 0.8773, 0.425], ["As", 0.8826, 0.6371, 0.4314], ["Ga", 0.0082, 0.2543, 0.3755], ["In", 0.2549, 0.0025, 0.3745], ["Ga", 0.0004, 0.7491, 0.3772], ["In", 0.2403, 0.4883, 0.3742], ["Ga", 0.5067, 0.2566, 0.3753], ["In", 0.7533, 0.0029, 0.3755], ["Ga", 0.5027, 0.7514, 0.3761], ["In", 0.7546, 0.509, 0.3781], ["As", 0.1151, 0.125, 0.3278], ["As", 0.385, 0.375, 0.3278], ["As", 0.1151, 0.625, 0.3278], ["As", 0.385, 0.875, 0.3278], ["As", 0.6151, 0.125, 0.3278], ["As", 0.885, 0.375, 0.3278], ["As", 0.6151, 0.625, 0.3278], ["As", 0.885, 0.875, 0.3278], ["Ga", 0.0, 0.0, 0.281], ["In", 0.25, 0.25, 0.281], ["Ga", 0.0, 0.5, 0.281], ["In", 0.25, 0.75, 0.281], ["Ga", 0.5, 0.0, 0.281], ["In", 0.75, 0.25, 0.281], ["Ga", 0.5, 0.5, 0.281], ["In", 0.75, 0.75, 0.281], ["As", 0.1151, 0.375, 0.2342], ["As", 0.385, 0.125, 0.2342], ["As", 0.1151, 0.875, 0.2342], ["As", 0.385, 0.625, 0.2342], ["As", 0.6151, 0.375, 0.2342], ["As", 0.885, 0.125, 0.2342], ["As", 0.6151, 0.875, 0.2342], ["As", 0.885, 0.625, 0.2342], ["Ga", 0.0, 0.25, 0.1873], ["In", 0.25, 0.0, 0.1873], ["Ga", 0.0, 0.75, 0.1873], ["In", 0.25, 0.5, 0.1873], ["Ga", 0.5, 0.25, 0.1873], ["In", 0.75, 0.0, 0.1873], ["Ga", 0.5, 0.75, 0.1873], ["In", 0.75, 0.5, 0.1873], ["As", 0.1151, 0.125, 0.1405], ["As", 0.385, 0.375, 0.1405], ["As", 0.1151, 0.625, 0.1405], ["As", 0.385, 0.875, 0.1405], ["As", 0.6151, 0.125, 0.1405], ["As", 0.885, 0.375, 0.1405], ["As", 0.6151, 0.625, 0.1405], ["As", 0.885, 0.875, 0.1405], ["Ga", 0.9969, 0.0, 0.0925], ["In", 0.2482, 0.2505, 0.0949], ["Ga", 0.9965, 0.5074, 0.0945], ["In", 0.2403, 0.762, 0.0903], ["Ga", 0.4964, 0.0024, 0.0949], ["In", 0.7417, 0.2542, 0.0939], ["Ga", 0.5056, 0.4961, 0.0955], ["In", 0.748, 0.7514, 0.0928], ["As", 0.1071, 0.3772, 0.0492], ["As", 0.3566, 0.0992, 0.0515], ["As", 0.0959, 0.8796, 0.0377], ["As", 0.3814, 0.6224, 0.0495], ["As", 0.5921, 0.3595, 0.0481], ["As", 0.8691, 0.1155, 0.0472], ["As", 0.6126, 0.8823, 0.0452], ["As", 0.883, 0.6272, 0.045], ["Ga", 0.9769, 0.255, 0.0077], ["In", 0.1969, 0.0293, 0.9878], ["Ga", 0.9665, 0.7619, 0.9892], ["In", 0.2657, 0.4755, 0.0055], ["Ga", 0.4315, 0.2145, 0.996], ["In", 0.763, 0.9761, 0.993], ["Ga", 0.5192, 0.7266, 0.0085], ["In", 0.7583, 0.4656, 0.015], ["O", 0.2281, 0.9788, 0.9224], ["Hf", 0.0894, 0.307, 0.7452], ["O", 0.3296, 0.4056, 0.8619], ["O", 0.3966, 0.8304, 0.7018], ["O", 0.1613, 0.7159, 0.8689], ["O", 0.7819, 0.2436, 0.5391], ["Ti", 0.4431, 0.2914, 0.8388], ["Ti", 0.6991, 0.2328, 0.8252], ["O", 0.9206, 0.2728, 0.7407], ["O", 0.0675, 0.3727, 0.8072], ["O", 0.2166, 0.9436, 0.6521], ["O", 0.4757, 0.2573, 0.713], ["O", 0.9812, 0.0973, 0.8925], ["O", 0.866, 0.5145, 0.7743], ["O", 0.3042, 0.0342, 0.8479], ["Ti", 0.5407, 0.5125, 0.802], ["Ti", 0.7889, 0.6245, 0.5741], ["O", 0.41, 0.8917, 0.6192], ["Ti", 0.7381, 0.7042, 0.6692], ["O", 0.5901, 0.7389, 0.6987], ["O", 0.5532, 0.0059, 0.5704], ["O", 0.6982, 0.0128, 0.9307], ["O", 0.4044, 0.5702, 0.7059], ["O", 0.0831, 0.8177, 0.5732], ["Ti", 0.2385, 0.8177, 0.7005], ["Ti", 0.1717, 0.6394, 0.9204], ["O", 0.1891, 0.8683, 0.8213], ["Ti", 0.6808, 0.413, 0.6468], ["Ti", 0.5531, 0.5978, 0.7182], ["O", 0.6949, 0.7478, 0.8891], ["O", 0.1846, 0.922, 0.7387], ["O", 0.2088, 0.5668, 0.8048], ["O", 0.8808, 0.2377, 0.6181], ["O", 0.9302, 0.3706, 0.5001], ["Ti", 0.957, 0.8883, 0.5581], ["O", 0.4007, 0.4871, 0.7853], ["O", 0.5646, 0.1743, 0.9687], ["Hf", 0.1984, 0.0184, 0.7888], ["O", 0.9565, 0.0855, 0.6644], ["O", 0.8206, 0.7073, 0.7155], ["O", 0.4545, 0.6646, 0.6258], ["Ti", 0.5036, 0.7981, 0.6487], ["Ti", 0.8722, 0.6842, 0.7723], ["O", 0.6714, 0.5578, 0.6751], ["O", 0.0724, 0.1822, 0.9687], ["O", 0.1888, 0.1609, 0.6119], ["O", 0.2784, 0.7445, 0.9323], ["O", 0.2711, 0.9871, 0.5672], ["Ti", 0.4384, 0.9052, 0.5511], ["O", 0.5069, 0.4335, 0.6497], ["O", 0.0551, 0.3034, 0.6799], ["O", 0.0111, 0.043, 0.5709], ["Ti", 0.5878, 0.1335, 0.9159], ["O", 0.7457, 0.9877, 0.5329], ["O", 0.7542, 0.7425, 0.8011], ["Ti", 0.3805, 0.4065, 0.9209], ["Ti", 0.3954, 0.3418, 0.5497], ["O", 0.126, 0.0956, 0.4976], ["O", 0.9749, 0.634, 0.8231], ["Ti", 0.1796, 0.1034, 0.5544], ["Ti", 0.3542, 0.1884, 0.7358], ["O", 0.7698, 0.4399, 0.602], ["Ti", 0.8978, 0.0735, 0.6131], ["O", 0.7624, 0.1428, 0.6912], ["O", 0.407, 0.5091, 0.5691], ["Hf", 0.93, 0.4742, 0.8374], ["Hf", 0.6001, 0.7659, 0.8227], ["O", 0.3155, 0.1434, 0.9618], ["O", 0.5246, 0.2693, 0.555], ["O", 0.5683, 0.6068, 0.85], ["O", 0.5751, 0.9934, 0.6942], ["O", 0.5719, 0.3743, 0.8318], ["O", 0.7118, 0.4822, 0.952], ["O", 0.0972, 0.5009, 0.8758], ["O", 0.5334, 0.8935, 0.7812], ["O", 0.0415, 0.0542, 0.8062], ["Ti", 0.743, 0.8927, 0.8915], ["O", 0.609, 0.1291, 0.4857], ["Ti", 0.3822, 0.5152, 0.6282], ["O", 0.0571, 0.672, 0.9562], ["O", 0.2554, 0.5059, 0.9398], ["O", 0.3459, 0.3366, 0.609], ["O", 0.1141, 0.5897, 0.5025], ["O", 0.4282, 0.2509, 0.9002], ["Ti", 0.0569, 0.2171, 0.9105], ["O", 0.787, 0.3653, 0.6869], ["O", 0.4229, 0.952, 0.4985], ["O", 0.6951, 0.2488, 0.8971], ["Hf", 0.1704, 0.3318, 0.6319], ["O", 0.5662, 0.8051, 0.5509], ["O", 0.8029, 0.5066, 0.881], ["O", 0.8354, 0.6656, 0.6258], ["O", 0.8949, 0.5383, 0.5451], ["O", 0.3557, 0.0512, 0.7027], ["O", 0.5154, 0.6012, 0.5021], ["O", 0.2136, 0.7311, 0.653], ["O", 0.289, 0.2343, 0.6775], ["O", 0.8114, 0.347, 0.8205], ["Hf", 0.6425, 0.1416, 0.5455], ["O", 0.1891, 0.1755, 0.7541], ["O", 0.382, 0.3876, 0.4926], ["O", 0.5488, 0.1568, 0.8406], ["Ti", 0.3014, 0.0773, 0.6465], ["Ti", 0.6919, 0.9044, 0.575], ["Hf", 0.1188, 0.7197, 0.8019], ["Ti", 0.449, 0.2769, 0.6545], ["O", 0.7223, 0.0683, 0.6105], ["O", 0.8556, 0.8478, 0.9645], ["Ti", 0.29, 0.5491, 0.7477], ["O", 0.2744, 0.229, 0.5363], ["O", 0.6281, 0.4765, 0.7526], ["O", 0.8766, 0.9036, 0.8644], ["O", 0.9588, 0.3339, 0.8953], ["O", 0.2206, 0.697, 0.744], ["Ti", 0.4972, 0.6498, 0.5541], ["O", 0.2011, 0.432, 0.7348], ["Ti", 0.3163, 0.113, 0.9042], ["O", 0.539, 0.6609, 0.7735], ["O", 0.5838, 0.6818, 0.9614], ["O", 0.4494, 0.1294, 0.6339], ["O", 0.2389, 0.4887, 0.6443], ["Hf", 0.7769, 0.3745, 0.7533], ["Ti", 0.9257, 0.0397, 0.843], ["O", 0.865, 0.3385, 0.9801], ["Ti", 0.6456, 0.1085, 0.6604], ["O", 0.6545, 0.821, 0.6314], ["O", 0.9928, 0.7767, 0.766], ["O", 0.8594, 0.9141, 0.6032], ["O", 0.6374, 0.9298, 0.8515], ["O", 0.9449, 0.9011, 0.4983], ["O", 0.3671, 0.2557, 0.793], ["Hf", 0.2362, 0.8262, 0.6021], ["O", 0.6375, 0.6038, 0.5739], ["O", 0.384, 0.3582, 0.9802], ["Hf", 0.2729, 0.8504, 0.8801], ["O", 0.4658, 0.0366, 0.9017], ["Hf", 0.4746, 0.9968, 0.8322], ["O", 0.3486, 0.7621, 0.5556], ["Hf", 0.6379, 0.5939, 0.9116], ["Ti", 0.8992, 0.2311, 0.679], ["Ti", 0.4673, 0.9505, 0.7305], ["O", 0.8029, 0.7704, 0.5462], ["Hf", 0.8966, 0.3632, 0.5659], ["O", 0.4989, 0.4898, 0.9175], ["Hf", 0.8022, 0.3654, 0.9187], ["O", 0.1971, 0.2186, 0.8885], ["O", 0.6778, 0.2435, 0.7703], ["O", 0.7968, 0.1134, 0.8312], ["Ti", 0.1874, 0.4427, 0.8379], ["O", 0.6169, 0.2616, 0.6448], ["O", 0.0557, 0.3605, 0.5875], ["O", 0.4284, 0.834, 0.8545], ["O", 0.3915, 0.0478, 0.7746]]}, "structure_after_r2scan": {"lattice_angstrom": [[11.782, 0.0, 0.0], [0.0, 11.782, 0.0], [0.0, 0.0, 31.446]], "sites_fractional": [["Ga", 0.0263, 0.0083, 0.4613], ["In", 0.2449, 0.2514, 0.4658], ["Ga", 0.9979, 0.5112, 0.4806], ["In", 0.2308, 0.711, 0.4836], ["Ga", 0.5165, 0.0276, 0.457], ["In", 0.7879, 0.2704, 0.4695], ["Ga", 0.4774, 0.4856, 0.4592], ["In", 0.792, 0.8032, 0.4738], ["As", 0.1068, 0.3804, 0.4235], ["As", 0.3835, 0.1383, 0.4165], ["As", 0.1353, 0.8622, 0.425], ["As", 0.3715, 0.631, 0.4214], ["As", 0.6264, 0.3737, 0.4234], ["As", 0.894, 0.1278, 0.4203], ["As", 0.6246, 0.8742, 0.4235], ["As", 0.8872, 0.6355, 0.4288], ["Ga", 0.0061, 0.2545, 0.3743], ["In", 0.2521, 0.9982, 0.3752], ["Ga", 0.0049, 0.7509, 0.3777], ["In", 0.2451, 0.4967, 0.3754], ["Ga", 0.5073, 0.257, 0.3737], ["In", 0.7528, 0.0023, 0.375], ["Ga", 0.4998, 0.7488, 0.3763], ["In", 0.7552, 0.5091, 0.3776], ["As", 0.1151, 0.125, 0.3278], ["As", 0.385, 0.375, 0.3278], ["As", 0.1151, 0.625, 0.3278], ["As", 0.385, 0.875, 0.3278], ["As", 0.6151, 0.125, 0.3278], ["As", 0.885, 0.375, 0.3278], ["As", 0.6151, 0.625, 0.3278], ["As", 0.885, 0.875, 0.3278], ["Ga", 0.0, 0.0, 0.281], ["In", 0.25, 0.25, 0.281], ["Ga", 0.0, 0.5, 0.281], ["In", 0.25, 0.75, 0.281], ["Ga", 0.5, 0.0, 0.281], ["In", 0.75, 0.25, 0.281], ["Ga", 0.5, 0.5, 0.281], ["In", 0.75, 0.75, 0.281], ["As", 0.1151, 0.375, 0.2342], ["As", 0.385, 0.125, 0.2342], ["As", 0.1151, 0.875, 0.2342], ["As", 0.385, 0.625, 0.2342], ["As", 0.6151, 0.375, 0.2342], ["As", 0.885, 0.125, 0.2342], ["As", 0.6151, 0.875, 0.2342], ["As", 0.885, 0.625, 0.2342], ["Ga", 0.0, 0.25, 0.1873], ["In", 0.25, 0.0, 0.1873], ["Ga", 0.0, 0.75, 0.1873], ["In", 0.25, 0.5, 0.1873], ["Ga", 0.5, 0.25, 0.1873], ["In", 0.75, 0.0, 0.1873], ["Ga", 0.5, 0.75, 0.1873], ["In", 0.75, 0.5, 0.1873], ["As", 0.1151, 0.125, 0.1405], ["As", 0.385, 0.375, 0.1405], ["As", 0.1151, 0.625, 0.1405], ["As", 0.385, 0.875, 0.1405], ["As", 0.6151, 0.125, 0.1405], ["As", 0.885, 0.375, 0.1405], ["As", 0.6151, 0.625, 0.1405], ["As", 0.885, 0.875, 0.1405], ["Ga", 0.9974, 0.9996, 0.0918], ["In", 0.2489, 0.2497, 0.0943], ["Ga", 0.9975, 0.5057, 0.0937], ["In", 0.2425, 0.7596, 0.09], ["Ga", 0.4966, 0.0023, 0.0944], ["In", 0.7413, 0.2537, 0.0934], ["Ga", 0.506, 0.4952, 0.0946], ["In", 0.7495, 0.7495, 0.0922], ["As", 0.1084, 0.3765, 0.0471], ["As", 0.3563, 0.0975, 0.0501], ["As", 0.0978, 0.8782, 0.037], ["As", 0.3823, 0.6206, 0.0473], ["As", 0.5912, 0.3578, 0.0465], ["As", 0.8692, 0.1145, 0.0459], ["As", 0.6142, 0.8816, 0.0438], ["As", 0.8838, 0.6241, 0.0432], ["Ga", 0.9781, 0.253, 0.0061], ["In", 0.1941, 0.028, 0.9846], ["Ga", 0.9681, 0.7598, 0.9885], ["In", 0.2646, 0.4769, 0.0021], ["Ga", 0.4292, 0.2121, 0.9937], ["In", 0.7662, 0.9722, 0.9913], ["Ga", 0.522, 0.7255, 0.007], ["In", 0.7581, 0.4624, 0.0123], ["O", 0.2286, 0.9737, 0.9189], ["Hf", 0.0895, 0.3084, 0.7425], ["O", 0.3268, 0.4026, 0.8578], ["O", 0.3899, 0.8324, 0.6954], ["O", 0.144, 0.7295, 0.8666], ["O", 0.7786, 0.2448, 0.5366], ["Ti", 0.4437, 0.2892, 0.8359], ["Ti", 0.7013, 0.2274, 0.8224], ["O", 0.9214, 0.2738, 0.7379], ["O", 0.0684, 0.3753, 0.804], ["O", 0.2128, 0.9471, 0.6464], ["O", 0.4758, 0.2498, 0.708], ["O", 0.9728, 0.099, 0.891], ["O", 0.8625, 0.5133, 0.7721], ["O", 0.3043, 0.0329, 0.8447], ["Ti", 0.539, 0.5114, 0.7992], ["Ti", 0.7978, 0.6297, 0.5715], ["O", 0.4008, 0.8753, 0.6096], ["Ti", 0.7342, 0.7042, 0.6668], ["O", 0.5832, 0.7385, 0.6938], ["O", 0.5489, 0.9998, 0.5648], ["O", 0.6974, 0.0092, 0.9285], ["O", 0.4027, 0.5726, 0.7019], ["O", 0.071, 0.8224, 0.5668], ["Ti", 0.2305, 0.8178, 0.6956], ["Ti", 0.1671, 0.639, 0.9156], ["O", 0.2114, 0.8588, 0.8128], ["Ti", 0.6781, 0.411, 0.6451], ["Ti", 0.5506, 0.5983, 0.716], ["O", 0.6884, 0.7463, 0.8861], ["O", 0.1771, 0.9247, 0.7326], ["O", 0.209, 0.5716, 0.8015], ["O", 0.8787, 0.2378, 0.616], ["O", 0.9229, 0.375, 0.4966], ["Ti", 0.9452, 0.8962, 0.5533], ["O", 0.399, 0.4896, 0.7811], ["O", 0.5613, 0.1739, 0.965], ["Hf", 0.199, 0.0137, 0.7846], ["O", 0.9604, 0.0873, 0.6614], ["O", 0.813, 0.7029, 0.7136], ["O", 0.4538, 0.6583, 0.6181], ["Ti", 0.4945, 0.792, 0.6434], ["Ti", 0.869, 0.6831, 0.771], ["O", 0.6673, 0.5576, 0.6713], ["O", 0.0722, 0.18, 0.9662], ["O", 0.1805, 0.1662, 0.6084], ["O", 0.2861, 0.733, 0.9241], ["O", 0.2611, 0.9903, 0.5609], ["Ti", 0.4319, 0.8993, 0.5452], ["O", 0.5025, 0.4296, 0.6458], ["O", 0.0539, 0.3073, 0.6769], ["O", 0.0013, 0.0484, 0.5672], ["Ti", 0.5891, 0.1298, 0.9133], ["O", 0.747, 0.9894, 0.532], ["O", 0.7517, 0.7436, 0.7988], ["Ti", 0.3762, 0.4042, 0.9181], ["Ti", 0.3924, 0.3409, 0.5453], ["O", 0.1208, 0.1018, 0.4938], ["O", 0.9721, 0.6318, 0.82], ["Ti", 0.1726, 0.1088, 0.551], ["Ti", 0.3528, 0.1879, 0.7332], ["O", 0.7665, 0.4342, 0.6009], ["Ti", 0.8937, 0.0746, 0.6111], ["O", 0.7659, 0.1404, 0.6891], ["O", 0.4082, 0.5054, 0.5631], ["Hf", 0.9271, 0.4731, 0.8351], ["Hf", 0.5965, 0.765, 0.8209], ["O", 0.3162, 0.138, 0.9586], ["O", 0.5211, 0.2685, 0.5524], ["O", 0.5688, 0.6044, 0.8466], ["O", 0.5702, 0.9952, 0.6912], ["O", 0.5705, 0.3736, 0.8284], ["O", 0.7091, 0.4766, 0.9491], ["O", 0.099, 0.5063, 0.8727], ["O", 0.5307, 0.8928, 0.7775], ["O", 0.0455, 0.0409, 0.8065], ["Ti", 0.7397, 0.8902, 0.8889], ["O", 0.6104, 0.1284, 0.4847], ["Ti", 0.3789, 0.5111, 0.6225], ["O", 0.0616, 0.6736, 0.9543], ["O", 0.2511, 0.5017, 0.9356], ["O", 0.3407, 0.3389, 0.6052], ["O", 0.121, 0.5859, 0.4998], ["O", 0.4244, 0.249, 0.8964], ["Ti", 0.0536, 0.217, 0.9086], ["O", 0.7838, 0.3627, 0.6848], ["O", 0.4198, 0.951, 0.4933], ["O", 0.6977, 0.2436, 0.8933], ["Hf", 0.1656, 0.3373, 0.6282], ["O", 0.5562, 0.7972, 0.5449], ["O", 0.7999, 0.5037, 0.8781], ["O", 0.8358, 0.6698, 0.6244], ["O", 0.8977, 0.5385, 0.5457], ["O", 0.3509, 0.0525, 0.6997], ["O", 0.5314, 0.5894, 0.4981], ["O", 0.2025, 0.7353, 0.6472], ["O", 0.2849, 0.2393, 0.6749], ["O", 0.8112, 0.3436, 0.8175], ["Hf", 0.6406, 0.1425, 0.545], ["O", 0.1869, 0.1756, 0.7516], ["O", 0.3833, 0.3832, 0.488], ["O", 0.5493, 0.1553, 0.837], ["Ti", 0.2889, 0.0863, 0.645], ["Ti", 0.685, 0.9024, 0.5712], ["Hf", 0.1158, 0.7205, 0.7991], ["Ti", 0.4456, 0.2749, 0.6503], ["O", 0.7161, 0.0706, 0.6078], ["O", 0.8586, 0.8453, 0.9625], ["Ti", 0.2879, 0.5525, 0.744], ["O", 0.2711, 0.2308, 0.5329], ["O", 0.6269, 0.4757, 0.7496], ["O", 0.8748, 0.8997, 0.8624], ["O", 0.9596, 0.3366, 0.8915], ["O", 0.2155, 0.6975, 0.7386], ["Ti", 0.5119, 0.6366, 0.5502], ["O", 0.2004, 0.4342, 0.7311], ["Ti", 0.3152, 0.1101, 0.9011], ["O", 0.538, 0.6619, 0.7704], ["O", 0.5854, 0.6772, 0.9599], ["O", 0.4311, 0.1285, 0.6273], ["O", 0.235, 0.4943, 0.6388], ["Hf", 0.7756, 0.3727, 0.7511], ["Ti", 0.9252, 0.0347, 0.8416], ["O", 0.8672, 0.3356, 0.9767], ["Ti", 0.6477, 0.1087, 0.6596], ["O", 0.6445, 0.8191, 0.6261], ["O", 0.9895, 0.7761, 0.7632], ["O", 0.8528, 0.9164, 0.6006], ["O", 0.6386, 0.9308, 0.8479], ["O", 0.9358, 0.9061, 0.4933], ["O", 0.3707, 0.2557, 0.7886], ["Hf", 0.2225, 0.8323, 0.5967], ["O", 0.6462, 0.5971, 0.5707], ["O", 0.3791, 0.3542, 0.9763], ["Hf", 0.2736, 0.8478, 0.8762], ["O", 0.4661, 0.0356, 0.898], ["Hf", 0.4745, 0.9957, 0.829], ["O", 0.3177, 0.7661, 0.5425], ["Hf", 0.6351, 0.5901, 0.9095], ["Ti", 0.9023, 0.2315, 0.6765], ["Ti", 0.4627, 0.9487, 0.7271], ["O", 0.7998, 0.773, 0.5422], ["Hf", 0.8936, 0.3665, 0.5627], ["O", 0.4948, 0.4879, 0.9133], ["Hf", 0.8019, 0.362, 0.9162], ["O", 0.1924, 0.213, 0.8861], ["O", 0.6766, 0.2415, 0.7674], ["O", 0.799, 0.1078, 0.8254], ["Ti", 0.1875, 0.4461, 0.8345], ["O", 0.6121, 0.2564, 0.6411], ["O", 0.0534, 0.3608, 0.5831], ["O", 0.4321, 0.8323, 0.8512], ["O", 0.3892, 0.0462, 0.7712]]}, "definitions": "The barrier for holes is the channel's valence edge less the insulator's, and that for electrons is the insulator's conduction edge less the channel's. By our own rule, the glass's valence edge passes over one filled level for every 20 anions, which in oxides usually puts it 0.2 to 0.7 eV under the highest, and with nitrogen can put it further. Its conduction edge passes over up to as many empty levels that are spread over fewer than ten atoms.", "run_times": ["r²SCAN and HSE06 on the channel's crystal in our DFT code (8 atoms): 279 s on 16 vCPUs (AMD EPYC).", "melt, quench and vibrations of the glass with PET-MAD, 6 runs (102 atoms): 1,561 to 2,541 s each on 4 vCPUs (AMD EPYC).", "r²SCAN relaxation of the glass in our DFT code, 6 runs (102 atoms): 176 to 588 s each on 16 vCPUs (AMD EPYC).", "levels of the glass in our DFT code, once with HSE06 and twice with dielectric-dependent PBE0, 6 runs (102 atoms): 340 to 670 s each on 16 vCPUs (AMD EPYC).", "melt and quench of the insulator on the channel with PET-MAD, 10 runs (241 atoms): 1,043 to 1,632 s each on 16 vCPUs (AMD EPYC).", "r²SCAN relaxation of the stack in our DFT code, 10 runs (241 atoms): 284 to 987 s each on 16 vCPUs (AMD EPYC, Intel Xeon)."]}